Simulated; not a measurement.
{"formula": "U2V2O11", "space_group": "P2_1/c", "property": "refractive index and optical absorption", "method": {"name": "r²SCAN by independent particles, moved to HSE06's gap, without excitons, local fields, phonons or spin–orbit coupling", "program": "dft", "known_error": "In our tests on 54 crystals with direct gaps over 1.2 eV, it missed the refractive index measured below the gap by 3% on average, while Abbe numbers were about a quarter too high, and absorption near the edge was often only half the measured."}, "notes": ["With an empty 5f shell, the real absorption can begin far under HSE06's gap. UO₃'s begins about 1 eV under it (Wei et al., Chem. Sci. 16, 6744, 2025), and uranyl salts absorb from 2.5 eV (Skrodzki et al., Sci. Rep. 8, 11629, 2018), though our HSE06 gives UO₂F₂ a gap of 5.0 eV. If p, d or f levels of uranium form a band edge, spin–orbit coupling mixes them, which can brighten a weak or forbidden transition, though not one that parity forbids. r²SCAN misplaces the f levels of uranium, so the transitions from or to them are unreliable.", "The onsets share the error of HSE06's gap.", "Coordinates of k are in the reciprocal axes of the conventional cell.", "The remaining notes are on the crystal's structure and ground state.", "Where empty 5f levels set the gap, that in r²SCAN can be far narrower than a hybrid functional's, and we haven't tested it against measurement.", "With spin–orbit coupling a gap in r²SCAN is usually too narrow, so it needn't be nearer the real one than the gap without."], "caution": "Some of these results are doubtful; see the notes after them.", "structure": {"cell": {"a": 5.798, "b": 13.143, "c": 7.309, "beta": 119.81}, "sites": [["U", "4e", 0.3362, 0.1767, 0.6704], ["V", "4e", 0.2939, 0.0717, 0.1485], ["O", "2a", 0, 0, 0], ["O", "4e", -0.0043, 0.1478, 0.5498], ["O", "4e", 0.2881, 0.153, 0.3273], ["O", "4e", 0.3335, 0.1578, 0.9926], ["O", "4e", 0.3181, 0.6968, 0.7023], ["O", "4e", 0.4487, 0.0081, 0.7357]], "relaxed_in": "r²SCAN", "starting_structure": "a calculated one from the Materials Project"}, "values": {"refractive_index_at_long_wavelengths": 1.94, "electronic_permittivity": 3.75, "refractive_index_at_589_nm": 1.99, "refractive_index_at_589_nm_by_polarisation": {"at 4° from c": 1.91, "along b": 2.02, "nearly perpendicular to the bc plane": 2.03}, "birefringence_at_long_wavelengths": 0.126, "birefringence_at_589_nm": 0.121, "abbe_number": 26, "onset_of_direct_absorption_at_1_per_μm_eV": 4.39, "onset_above_band_gap_eV": 0.17, "onset_of_direct_absorption_at_10_per_μm_eV": 4.85, "direct_absorption_at_589_nm_per_μm": 0, "efficiency_of_an_ideal_solar_cell_0.5_μm_thick_by_direct_absorption_percent": 0.0}, "ground_state": {"method": "r²SCAN", "program": "dft", "energy_above_hull_meV_per_atom": 12, "magnetic_order": "none"}, "notes_on_the_results": {"notes": ["Every transition is moved up by 1.78 eV, which makes the least direct gap 4.27 eV, as in HSE06. The band gap in HSE06 is 4.21 eV, and without phonons nothing is absorbed between the two.", "The transition across r²SCAN's least direct gap, at the zone-boundary point k = (0.5, 0, 0), is forbidden or nearly so: its Kane energy 2|p|²/m is under 0.01 eV. The first transition at that point whose mean Kane energy is 1 eV or more lies 1.68 eV higher.", "The polarisations' onsets lie close together: their spread, from where one reaches 1 per μm to where all do, is 0.03 eV.", "Up to 11 eV, the mean ε₂, smoothed, has 5 peaks, of which the lowest in energy and the most prominent are 4.2 at 5.4 eV, 3.8 at 6.7 eV, 4.3 at 8.9 eV and 3.7 at 10.5 eV.", "Spin–orbit coupling, which is left out, narrows the least direct gap by 0.28 eV, and may move the onsets by as much.", "A uranyl group also absorbs light from about 2.5 eV (Skrodzki et al., 2018, Sci. Rep. 8, 11629), by an excitation within the group, which a band gap leaves out."]}, "run_times": {"this_property": ["HSE06 single point with band energies (30 atoms, 20 k-points, bands at 8 k-points): 5.3 min on 32 vCPUs (AMD EPYC).", "r²SCAN single point with independent-particle optics, 2 runs (30 atoms, 40 k-points): 27 s (1 k-point for the optics, 113 empty bands) and 8.3 min (167 empty bands) on 16 vCPUs (AMD EPYC).", "Together these used 5.2 vCPU-hours."]}}